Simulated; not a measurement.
{"formula": "Ti5Si3", "space_group": "P6_3/mcm", "property": "relaxed structure and ground state", "method": {"name": "r²SCAN+rVV10", "program": "dft", "in_general": "The crystal is relaxed with density functional theory in a plane-wave PAW code, using r²SCAN+rVV10, with spin. That is r²SCAN, a meta-GGA functional, with the nonlocal rVV10 term for dispersion forces. DFT starts from a learned potential's guess (PET-MAD or PET-OMat) where that lies near the starting structure, and from the starting structure too where the guess goes far. A few collinear magnetic orders are tried wherever a moment survives, and the relaxation keeps the starting symmetry unless such an order lowers it. All this is at 0 K, for perfectly ordered crystals, without zero-point energy, spin–orbit coupling or a Hubbard U."}, "structure": {"cell": {"a": 7.433, "c": 5.096}, "sites": [["Ti", "4d", "1/3", "2/3", 0], ["Ti", "6g", 0.25, 0, 0.25], ["Si", "6g", 0.6078, 0, 0.25]], "relaxed_in": "r²SCAN+rVV10", "starting_structure": "a measured one from the Crystallography Open Database", "before_relaxation": {"space_group": "P6_3/mcm", "cell": {"a": 7.465, "c": 5.162}, "sites": [["Ti", "4d", "1/3", "2/3", 0], ["Ti", "6g", 0.23, 0, 0.25], ["Si", "6g", 0.6, 0, 0.25]]}}, "values": {"volume_Å3_per_atom": 15.24, "density_g_per_cm3": 4.41, "formation_energy_eV_per_atom": -0.819, "cohesive_energy_eV_per_atom": 5.7, "band_gap_eV": 0.0, "magnetic_order": "none"}, "measured": ["Measured at an unlisted temperature: a = 7.465 Å and c = 5.162 Å (Journal of Metals 3, 772, 1951; COD 1541130). The relaxed volume is 2.1% smaller. In the measured cell, the relaxed fractional coordinates put every atom within 0.15 Å of its measured place."], "notes_on_the_results": {"notes": ["Relaxed Ti₅Si₃: space group P6_3/mcm, 16 atoms in the primitive cell, 15.24 Å³ per atom, 4.41 g/cm³", "Neighbours: Ti1 has 8 Ti (2 at 2.55 and 6 at 3.11 Å) and 6 Si at 2.62 Å. Ti2 has 5 Si (2 at 2.56, 1 at 2.66 and 2 at 2.76 Å) and 10 Ti (4 at 3.11, 4 at 3.15 and 2 at 3.22 Å). Si has 9 Ti at 2.56 to 2.76 Å. The shortest Si–Si distance is 3.01 Å.", "Formation energy: −0.819 eV per atom, from ω-Ti (space group P6/mmm, lower in r²SCAN+rVV10 than its usual form) and Si (space group Fd-3m).", "Cohesive energy: 5.70 eV per atom, from free atoms. The elements' own are Ti 4.92, Si 4.82. The calculated values leave out spin–orbit coupling, which lowers the cohesive energy of this crystal by 0.03 eV per atom, to 5.67. That estimate has only the changes in the elements' own cohesive energies.", "Magnetism: no moments. No lower state came from starting with parallel or opposed spins.", "Band gap (r²SCAN+rVV10): none, so it is a metal. The density of states at the Fermi level, averaged over about 0.1 eV, is 0.49 per eV per atom."]}, "run_times": {"this_calculation": ["r²SCAN+rVV10 single point, 4 runs (16 atoms): from 10 s (175 k-points, light settings) to 14 s (200 k-points, light settings) on 4 vCPUs (Intel Xeon), summing to 51 s.", "r²SCAN+rVV10 single point, 9 runs: from 5 s (16 atoms, 175 k-points, spin-polarised, light settings) to 2.1 min (32 atoms, 126 k-points, spin-polarised, light settings) on 16 vCPUs, summing to 3.6 min.", "r²SCAN+rVV10 relaxation (16 atoms, 200 k-points, 5 steps): 7 s on 16 vCPUs (AMD EPYC).", "r²SCAN+rVV10 single point with band energies (16 atoms, 216 k-points, bands at 104 k-points): 7 s on 16 vCPUs (AMD EPYC).", "Together these used 64 vCPU-minutes."]}}